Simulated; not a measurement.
{"molecule": "FeCp(SiH3)(CO)2", "what": "How dicarbonyl(cyclopentadienyl)(silyl)iron ionises, takes up an electron and breaks into ions, in the gas", "formula": "C7H8FeO2Si", "ligands": {"Cp": "cyclopentadienyl", "SiH3": "silyl", "CO": "carbonyl"}, "about": "Each species is calculated as one molecule in vacuum, in its lowest form found. Molecules are chosen to fill series, and some have never been made.", "series": ["The ions of FeCp(CO)2X, in the gas", "Ions by the loss of Cp from FeCp(CO)2X, in the gas", "Ions by the loss of X from FeCp(CO)2X, in the gas", "Ions by the loss of CO from FeCp(CO)2X, in the gas"], "method": {"program": "PySCF 2.15.1, with density fitting. Our own code converges most of its orbitals, by direct minimisation, moves the atoms, and does some of its sums in a faster order.", "structures": "Relaxed in ωB97X-D3(BJ) and def2-TZVP (def2-SVP on C and H past 12 atoms), with core potentials beyond Kr, and with diffuse s and p functions for an anion. Differences of its forces gave the harmonic vibrations. Hirshfeld's charges and spins rest on spherical, spin-restricted Hartree–Fock atoms in their ground configurations, with fractional fillings.", "search": "A neutral's shapes, conformers and spins were searched with the learned potential OrbMol-v2, and then with DFT. Each ion was relaxed in its likely spins, first in def2-SVP, from the neutral's structure, from forms that the potential proposed and, with up to 8 atoms, from stretched and bent ones. It's the lowest form that any start reached, even if its bonds changed. Other isomers weren't searched for, and may lie lower. For Fe(SiH3)(CO)2⁺, a low form with other bonds that the search had passed over was then tried in ωB97M-V. Whatever its spin, such a further form is given only if, with the shared terms, it's over 0.05 eV below the first in ωB97M-V, and below it in another functional too.", "energies": "Differences of single points on those structures, with all electrons and scalar relativity (X2C), in x2c-TZVPPall with diffuse s, p and d functions (on H, x2c-TZVPall with a diffuse s). Each electronic state is the lowest found in ωB97X-D3(BJ), and the other methods start from it. Open shells are unrestricted, and so is a singlet where that was found to lower it. The main method is ωB97M-V, whose VV10 term is added after convergence, and B2GP-PLYP is a double hybrid. Each species has the spin that is lowest in ωB97M-V, unless all three other functionals put another lower. PBE0, and r²SCAN more so, tend to spread a hole or an extra electron too widely, which makes such ions too stable. An anion counts only if it holds its electron, in ωB97M-V and at its own structure, since the energy of one that doesn't depends on the basis.", "shared_terms": "Every method's value includes the same spin–orbit shift, from two-component X2C with Boettger's screening, in a split-valence basis, with 30% exact and 70% non-collinear Slater exchange, whose spin part is scaled where a transition metal's spin would otherwise change. In tests that scaling itself lowered a state by up to 0.14 eV (2% of an ionisation energy), and which states had it isn't recorded. The shift can also miss much of a degenerate level's lowering, which matters most in small radicals of heavy metals. Adiabatic values and thresholds are for 0 K, with the same unscaled zero-point energies. Vertical ones have none. An affinity is positive where the anion lies below the neutral.", "neutrals_whose_search_was_refined_in_PBE0-D3(BJ)_in_dft": ["FeCp(SiH3)(CO)2", "Fe(SiH3)(CO)2", "Cp", "FeCp(CO)2", "SiH3", "FeCp(SiH3)(CO)", "CO"]}, "checks_against_measurements": ["On 24 measured vertical ionisation energies of transition metals' compounds (d⁰ and d¹⁰ halides and oxides, metallocenes and two carbonyls), ωB97M-V is off by a mean of 0.22 eV (2.3%), which passes the limit of 5% that was set beforehand, as do its trends. It had no case like this one, so this counts as unchecked.", "On 23 measured adiabatic ionisation energies of transition metals' compounds (small oxides, carbonyls, Cp compounds and three monofluorides), ωB97M-V is off by a mean of 0.22 eV (2.9%), which passes the limit of 5% that was set beforehand, as do its trends. It had no case like this one, so this counts as unchecked.", "On 36 measured adiabatic electron affinities of transition metals' compounds (mostly oxides and carbonyls, with only two halides), ωB97M-V is off by a mean of 0.20 eV (9.8%), which passes the limit of 12% that was set beforehand, as do its trends. It had no case like this one, so this counts as unchecked.", "On 14 measured vertical detachment energies (two thirds of them of metal halides' closed-shell anions), ωB97M-V is off by a mean of 0.13 eV (2.7%), but that is too few to judge. It gave no value for 1 more. Its mean signed error is -2.0%, and its largest is 0.22 eV. Its differences between related molecules are 17% off, and 5 of the 5 that are clearly not zero have the right sign. The other methods' mean errors are PBE0-D3(BJ) 11.1% on 14, r²SCAN-D4 15.0% on 14, B2GP-PLYP-D3(BJ) 5.4% on 14, CCSD(T) 1.2% on 14.", "On 16 measured thresholds of dissociative ionisation (of halomethanes, three hydrides and three carbonyls), ωB97M-V is off by a mean of 0.25 eV (2.1%), which passes the limit of 3% that was set beforehand, as do its trends. It had no case like this one, so this counts as unchecked.", "Vertical affinities and the other thresholds have no check of their own."], "check_of_the_search": "120 of these molecules, of up to 25 atoms, were drawn at random and calculated again from other starts, with twice the search. Of 63 main-group ones, 59 kept their ionisation energies and adiabatic affinity within 0.05 eV (about 0.5% of an ionisation energy), and in 1 a value changed by over 0.2 eV or only one search found the ion. Of 57 with a transition metal, 54 kept their ionisation energies and adiabatic affinity within 0.05 eV (about 0.5% of an ionisation energy), and in none a value changed by over 0.2 eV or only one search found the ion.", "check_in_a_second_code": "Psi4 1.11 repeated ωB97M-V's single points for 56 small molecules drawn at random, from its own first guess and with no search for the electronic state. Of 99 adiabatic ionisation energies and affinities, 88 agree within 0.02 eV (about 0.2% of an ionisation energy, or 1% of an affinity), and 9 differ by over 0.1 eV. In 8 of those Psi4's total energies are the higher, as they would be if it stopped in a higher state. The median difference is 0.3 meV. ", "doubts": ["Some of these results are doubtful; see the notes after them."], "ionisation": {"vertical_ionisation_energy": {"eV": {"ωB97M-V": 7.97, "PBE0-D3(BJ)": 7.95, "r²SCAN-D4": 8.12, "B2GP-PLYP-D3(BJ)": 8.66}, "agreement": "They agree on its sign, and span 0.71 eV (9% of ωB97M-V's).", "of_which_eV": {"spin–orbit": 0.0}}, "adiabatic_ionisation_energy": {"eV": {"ωB97M-V": 7.41, "PBE0-D3(BJ)": 7.47, "r²SCAN-D4": 7.71, "B2GP-PLYP-D3(BJ)": 8.54}, "agreement": "They agree on its sign, and span 1.13 eV (15% of ωB97M-V's).", "of_which_eV": {"zero-point": 0.0, "spin–orbit": 0.0}}, "the_ion's_relaxation_from_the_neutral's_structure_in_ωB97M-V_eV": -0.56, "the_orbital_that_is_emptied_in_ωB97M-V": {"percent_on": {"Fe 3d": 76, "C 2p": 13, "O 2p": 8}, "rms_radius_Å": 1.3, "without_that_electron_it_is_a": "doublet"}}, "attachment": {"adiabatic_electron_affinity": {"eV": {"ωB97M-V": 0.5, "PBE0-D3(BJ)": 0.6, "r²SCAN-D4": 0.7, "B2GP-PLYP-D3(BJ)": -0.07}, "agreement": "They disagree on its sign, and span 0.77 eV (154% of ωB97M-V's).", "of_which_eV": {"zero-point": 0.17, "spin–orbit": 0.0}}, "anion's_vertical_detachment_energy": {"eV": {"ωB97M-V": 1.01, "PBE0-D3(BJ)": 1.14, "r²SCAN-D4": 1.15, "B2GP-PLYP-D3(BJ)": 0.85}, "agreement": "They agree on its sign, and span 0.30 eV (30% of ωB97M-V's).", "of_which_eV": {"spin–orbit": 0.0}}, "the_extra_electron's_orbital_in_the_relaxed_anion_in_ωB97M-V": {"percent_on": {"Fe 3d": 55, "C 2p": 24, "C 2s": 11, "beyond the free atoms' filled and partly filled shells": 4}, "rms_radius_Å": 1.7, "without_that_electron_it_is_a": "singlet"}, "notes": ["At the neutral's structure, FeCp(SiH3)(CO)2⁻ isn't bound in these calculations, so no vertical affinity is given.", "With its dipole of 3.6 D in ωB97M-V, the neutral may hold an electron very weakly at its own structure, farther out than these bases reach."]}, "breaking": {"a_threshold_is": "The least energy that an electron has to bring, for two parts at rest in their lowest forms. An ion can appear later than that, since no barrier or rate of breaking is calculated, and attachment happens only at the molecule's resonances, which aren't calculated either. A negative threshold means that the step gives out energy. To break a bond into neutrals or an ion pair, an electron usually has to excite the molecule first, which can take several eV more than the energy given. Only the breaks that are listed were calculated, and another, such as one within a ligand or the loss of H2 or HX, may need less.", "breaks": [{"parts": [{"species": "Fe(SiH3)(CO)2", "name": "dicarbonyl(silyl)iron", "spins": {"Fe(SiH3)(CO)2": "doublet", "Fe(SiH3)(CO)2⁺": "triplet", "Fe(SiH3)(CO)2⁻": "triplet"}, "in_ωB97M-V_eV": {"adiabatic ionisation energy, to Fe(SiH3)(CO)2⁺ (rearranged)": 7.06, "adiabatic electron affinity, to Fe(SiH3)(CO)2⁻ (rearranged)": 1.89}, "notes": ["Fe(SiH3)(CO)2 has 1 further Fe–H contact at a bonding distance (1.72 Å).", "Fe(SiH3)(CO)2⁺ has 1 stretched or broken Fe–H bond (3.06 Å).", "In ωB97M-V a triplet form of Fe(SiH3)(CO)2⁺ with the neutral's bonds lies 0.01 eV lower at 0 K, and gives an ionisation energy of 7.05 eV.", "Fe(SiH3)(CO)2⁻ has 1 stretched or broken Fe–H bond (3.41 Å).", "In the search's def2-SVP, the lowest form with the neutral's bonds is a triplet 0.3 eV higher, which may not be a minimum."]}, {"species": "Cp", "name": "cyclopentadienyl radical", "spins": {"Cp": "doublet", "Cp⁺": "triplet", "Cp⁻": "singlet"}, "in_ωB97M-V_eV": {"adiabatic ionisation energy": 8.32, "adiabatic electron affinity": 1.78}}], "thresholds": [{"bond dissociation energy at 0 K": "FeCp(SiH3)(CO)2 → Fe(SiH3)(CO)2 + Cp", "eV": {"ωB97M-V": 4.18, "PBE0-D3(BJ)": 4.11, "r²SCAN-D4": 4.33, "B2GP-PLYP-D3(BJ)": 5.23}, "agreement": "They agree on its sign, and span 1.12 eV (27% of ωB97M-V's).", "of_which_eV": {"zero-point": -0.3, "spin–orbit": 0.0}}, {"dissociative ionisation": "e⁻ + FeCp(SiH3)(CO)2 → Fe(SiH3)(CO)2⁺ (rearranged) + Cp + 2 e⁻", "eV": {"ωB97M-V": 11.24, "PBE0-D3(BJ)": 11.23, "r²SCAN-D4": 11.95, "B2GP-PLYP-D3(BJ)": 12.92}, "agreement": "They agree on its sign, and span 1.69 eV (15% of ωB97M-V's).", "of_which_eV": {"zero-point": -0.3, "spin–orbit": 0.0}, "dissociation_energy_of_FeCp(SiH3)(CO)2⁺_into_these_in_ωB97M-V_eV": 3.83}, {"dissociative ionisation": "e⁻ + FeCp(SiH3)(CO)2 → Fe(SiH3)(CO)2 + Cp⁺ + 2 e⁻", "eV": {"ωB97M-V": 12.5, "PBE0-D3(BJ)": 12.35, "r²SCAN-D4": 12.52, "B2GP-PLYP-D3(BJ)": 13.41}, "agreement": "They agree on its sign, and span 1.06 eV (8% of ωB97M-V's).", "of_which_eV": {"zero-point": -0.22, "spin–orbit": 0.0}, "dissociation_energy_of_FeCp(SiH3)(CO)2⁺_into_these_in_ωB97M-V_eV": 5.09}, {"dissociative attachment": "e⁻ + FeCp(SiH3)(CO)2 → Fe(SiH3)(CO)2⁻ (rearranged) + Cp", "eV": {"ωB97M-V": 2.29, "PBE0-D3(BJ)": 2.05, "r²SCAN-D4": 2.28, "B2GP-PLYP-D3(BJ)": 4.09}, "agreement": "They agree on its sign, and span 2.04 eV (89% of ωB97M-V's).", "of_which_eV": {"zero-point": -0.38, "spin–orbit": 0.0}, "dissociation_energy_of_FeCp(SiH3)(CO)2⁻_into_these_in_ωB97M-V_eV": 2.79}, {"dissociative attachment": "e⁻ + FeCp(SiH3)(CO)2 → Fe(SiH3)(CO)2 + Cp⁻", "eV": {"ωB97M-V": 2.4, "PBE0-D3(BJ)": 2.37, "r²SCAN-D4": 2.64, "B2GP-PLYP-D3(BJ)": 3.39}, "agreement": "They agree on its sign, and span 1.02 eV (42% of ωB97M-V's).", "of_which_eV": {"zero-point": -0.3, "spin–orbit": 0.0}, "dissociation_energy_of_FeCp(SiH3)(CO)2⁻_into_these_in_ωB97M-V_eV": 2.9}, {"ion pair": "e⁻ + FeCp(SiH3)(CO)2 → Fe(SiH3)(CO)2⁺ (rearranged) + Cp⁻ + e⁻", "eV": {"ωB97M-V": 9.46, "PBE0-D3(BJ)": 9.5, "r²SCAN-D4": 10.26, "B2GP-PLYP-D3(BJ)": 11.08}, "agreement": "They agree on its sign, and span 1.62 eV (17% of ωB97M-V's).", "of_which_eV": {"zero-point": -0.3, "spin–orbit": 0.0}}]}, {"parts": [{"species": "FeCp(CO)2", "name": "dicarbonyl(cyclopentadienyl)iron", "spins": {"FeCp(CO)2": "doublet", "FeCp(CO)2⁺": "triplet", "FeCp(CO)2⁻": "singlet"}, "in_ωB97M-V_eV": {"adiabatic ionisation energy": 6.82, "adiabatic electron affinity": 1.02}}, {"species": "SiH3", "name": "silyl radical", "spins": {"SiH3": "doublet", "SiH3⁺": "singlet", "SiH3⁻": "singlet"}, "in_ωB97M-V_eV": {"adiabatic ionisation energy": 7.97, "adiabatic electron affinity": 1.45}}], "thresholds": [{"bond dissociation energy at 0 K": "FeCp(SiH3)(CO)2 → FeCp(CO)2 + SiH3", "eV": {"ωB97M-V": 2.5, "PBE0-D3(BJ)": 2.4, "r²SCAN-D4": 2.51, "B2GP-PLYP-D3(BJ)": 3.43}, "agreement": "They agree on its sign, and span 1.03 eV (41% of ωB97M-V's).", "of_which_eV": {"zero-point": -0.17, "spin–orbit": 0.0}}, {"dissociative ionisation": "e⁻ + FeCp(SiH3)(CO)2 → FeCp(CO)2⁺ + SiH3 + 2 e⁻", "eV": {"ωB97M-V": 9.32, "PBE0-D3(BJ)": 9.4, "r²SCAN-D4": 9.92, "B2GP-PLYP-D3(BJ)": 10.94}, "agreement": "They agree on its sign, and span 1.62 eV (17% of ωB97M-V's).", "of_which_eV": {"zero-point": -0.19, "spin–orbit": 0.0}, "dissociation_energy_of_FeCp(SiH3)(CO)2⁺_into_these_in_ωB97M-V_eV": 1.91}, {"dissociative ionisation": "e⁻ + FeCp(SiH3)(CO)2 → FeCp(CO)2 + SiH3⁺ + 2 e⁻", "eV": {"ωB97M-V": 10.47, "PBE0-D3(BJ)": 10.63, "r²SCAN-D4": 10.85, "B2GP-PLYP-D3(BJ)": 11.45}, "agreement": "They agree on its sign, and span 0.98 eV (9% of ωB97M-V's).", "of_which_eV": {"zero-point": -0.15, "spin–orbit": 0.0}, "dissociation_energy_of_FeCp(SiH3)(CO)2⁺_into_these_in_ωB97M-V_eV": 3.06}, {"dissociative attachment": "e⁻ + FeCp(SiH3)(CO)2 → FeCp(CO)2⁻ + SiH3", "eV": {"ωB97M-V": 1.47, "PBE0-D3(BJ)": 1.28, "r²SCAN-D4": 1.11, "B2GP-PLYP-D3(BJ)": 0.7}, "agreement": "They agree on its sign, and span 0.77 eV (52% of ωB97M-V's).", "of_which_eV": {"zero-point": -0.21, "spin–orbit": 0.0}, "dissociation_energy_of_FeCp(SiH3)(CO)2⁻_into_these_in_ωB97M-V_eV": 1.97}, {"dissociative attachment": "e⁻ + FeCp(SiH3)(CO)2 → FeCp(CO)2 + SiH3⁻", "eV": {"ωB97M-V": 1.05, "PBE0-D3(BJ)": 1.09, "r²SCAN-D4": 1.24, "B2GP-PLYP-D3(BJ)": 2.19}, "agreement": "They agree on its sign, and span 1.14 eV (109% of ωB97M-V's).", "of_which_eV": {"zero-point": -0.22, "spin–orbit": 0.0}, "dissociation_energy_of_FeCp(SiH3)(CO)2⁻_into_these_in_ωB97M-V_eV": 1.55}, {"ion pair": "e⁻ + FeCp(SiH3)(CO)2 → FeCp(CO)2⁺ + SiH3⁻ + e⁻", "eV": {"ωB97M-V": 7.87, "PBE0-D3(BJ)": 8.09, "r²SCAN-D4": 8.65, "B2GP-PLYP-D3(BJ)": 9.7}, "agreement": "They agree on its sign, and span 1.83 eV (23% of ωB97M-V's).", "of_which_eV": {"zero-point": -0.24, "spin–orbit": 0.0}}]}, {"parts": [{"species": "FeCp(SiH3)(CO)", "name": "carbonyl(cyclopentadienyl)(silyl)iron", "spins": {"FeCp(SiH3)(CO)": "triplet", "FeCp(SiH3)(CO)⁺": "doublet", "FeCp(SiH3)(CO)⁻": "doublet"}, "in_ωB97M-V_eV": {"adiabatic ionisation energy, to FeCp(SiH3)(CO)⁺ (rearranged)": 6.83, "adiabatic electron affinity": 1.52}, "notes": ["FeCp(SiH3)(CO)⁺ has 1 new Fe–H contact at a bonding distance (1.67 Å).", "In the search's def2-SVP, the lowest form with the neutral's bonds is a quartet 0.7 eV higher, which may not be a minimum."]}, {"species": "CO", "name": "carbon monoxide", "spins": {"CO": "singlet", "CO⁺": "doublet"}, "in_ωB97M-V_eV": {"adiabatic ionisation energy": 14.21}, "notes": ["No form of CO⁻ was found that holds its electron and lies less than 1 eV above CO, in ωB97X-D3(BJ) and without zero-point energy."]}], "thresholds": [{"bond dissociation energy at 0 K": "FeCp(SiH3)(CO)2 → FeCp(SiH3)(CO) + CO", "eV": {"ωB97M-V": 1.64, "PBE0-D3(BJ)": 1.84, "r²SCAN-D4": 2.37, "B2GP-PLYP-D3(BJ)": 3.08}, "agreement": "They agree on its sign, and span 1.44 eV (88% of ωB97M-V's).", "of_which_eV": {"zero-point": -0.18, "spin–orbit": 0.0}}, {"dissociative ionisation": "e⁻ + FeCp(SiH3)(CO)2 → FeCp(SiH3)(CO)⁺ (rearranged) + CO + 2 e⁻", "eV": {"ωB97M-V": 8.47, "PBE0-D3(BJ)": 8.76, "r²SCAN-D4": 9.13, "B2GP-PLYP-D3(BJ)": 9.97}, "agreement": "They agree on its sign, and span 1.50 eV (18% of ωB97M-V's).", "of_which_eV": {"zero-point": -0.11, "spin–orbit": 0.0}, "dissociation_energy_of_FeCp(SiH3)(CO)2⁺_into_these_in_ωB97M-V_eV": 1.06}, {"dissociative ionisation": "e⁻ + FeCp(SiH3)(CO)2 → FeCp(SiH3)(CO) + CO⁺ + 2 e⁻", "eV": {"ωB97M-V": 15.85, "PBE0-D3(BJ)": 15.82, "r²SCAN-D4": 16.21, "B2GP-PLYP-D3(BJ)": 17.11}, "agreement": "They agree on its sign, and span 1.29 eV (8% of ωB97M-V's).", "of_which_eV": {"zero-point": -0.17, "spin–orbit": 0.0}, "dissociation_energy_of_FeCp(SiH3)(CO)2⁺_into_these_in_ωB97M-V_eV": 8.44}, {"dissociative attachment": "e⁻ + FeCp(SiH3)(CO)2 → FeCp(SiH3)(CO)⁻ + CO", "eV": {"ωB97M-V": 0.12, "PBE0-D3(BJ)": 0.33, "r²SCAN-D4": 0.55, "B2GP-PLYP-D3(BJ)": 1.89}, "agreement": "They agree on its sign, and span 1.77 eV (1475% of ωB97M-V's).", "of_which_eV": {"zero-point": -0.23, "spin–orbit": 0.0}, "dissociation_energy_of_FeCp(SiH3)(CO)2⁻_into_these_in_ωB97M-V_eV": 0.62}, {"ion pair": "e⁻ + FeCp(SiH3)(CO)2 → FeCp(SiH3)(CO)⁻ + CO⁺ + e⁻", "eV": {"ωB97M-V": 14.33, "PBE0-D3(BJ)": 14.31, "r²SCAN-D4": 14.38, "B2GP-PLYP-D3(BJ)": 15.91}, "agreement": "They agree on its sign, and span 1.60 eV (11% of ωB97M-V's).", "of_which_eV": {"zero-point": -0.23, "spin–orbit": 0.0}}]}], "notes": ["In ωB97M-V the lowest dissociative ionisation here is e⁻ + FeCp(SiH3)(CO)2 → FeCp(SiH3)(CO)⁺ (rearranged) + CO + 2 e⁻, at 8.47 eV. It's the lowest in the other methods too.", "Of the thresholds given, the lowest whose ion keeps its own bonds is e⁻ + FeCp(SiH3)(CO)2 → FeCp(CO)2⁺ + SiH3 + 2 e⁻, at 9.32 eV.", "In ωB97M-V the lowest dissociative attachment here is e⁻ + FeCp(SiH3)(CO)2 → FeCp(SiH3)(CO)⁻ + CO, at 0.12 eV. Another is lower in B2GP-PLYP-D3(BJ)."]}, "structures": [{"species": "FeCp(SiH3)(CO)2", "spin": "singlet", "in_ωB97X-D3(BJ)": {"parts": [{"part": "Fe", "count": 1, "Hirshfeld_charge_e": -0.03}, {"part": "Cp", "count": 1, "distances_Å": {"Fe–C": [2.077, 2.077, 2.081, 2.095, 2.095]}, "Hirshfeld_charge_e": 0.15}, {"part": "SiH3", "count": 1, "distances_Å": {"Fe–Si": 2.264}, "Hirshfeld_charge_e": -0.11}, {"part": "CO", "count": 2, "distances_Å": {"Fe–C": 1.759}, "Hirshfeld_charge_e": -0.01}], "angles_degrees": {"C–Fe–C": [95], "C–Fe–Cp": [129], "C–Fe–Si": [85], "Cp–Fe–Si": [120]}, "zero_point_energy_eV": 3.549, "atoms_Å": "Fe 0.000 0.000 0.000; C 1.783 -0.875 0.608; C 1.608 0.375 1.290; C 0.405 0.305 2.033; C -0.175 -0.990 1.818; C 0.688 -1.719 0.950; H 2.609 -1.136 -0.053; H 2.272 1.236 1.225; H -0.021 1.101 2.642; H -1.109 -1.355 2.244; H 0.540 -2.745 0.613; Si -0.840 -1.466 -1.507; H -1.578 -0.843 -2.646; H 0.234 -2.301 -2.124; H -1.796 -2.426 -0.876; C 0.603 0.876 -1.402; O 1.026 1.431 -2.311; C -1.597 0.738 -0.046; O -2.646 1.198 -0.049"}}, {"species": "FeCp(SiH3)(CO)2⁺", "spin": "doublet", "⟨S²⟩_in_ωB97M-V": 0.77, "spins_relaxed": ["doublet", "quartet"], "starts_relaxed": {"by the learned potential": 34, "by DFT": 3}, "in_ωB97X-D3(BJ)": {"parts": [{"part": "Fe", "count": 1, "Hirshfeld_charge_e": 0.1, "Hirshfeld_spin": 0.96}, {"part": "Cp", "count": 1, "distances_Å": {"Fe–C": [2.094, 2.095, 2.096, 2.096, 2.121]}, "Hirshfeld_charge_e": 0.44, "Hirshfeld_spin": 0.01}, {"part": "SiH3", "count": 1, "distances_Å": {"Fe–Si": 2.39}, "Hirshfeld_charge_e": 0.13, "Hirshfeld_spin": -0.04}, {"part": "CO", "count": 2, "distances_Å": {"Fe–C": 1.843}, "Hirshfeld_charge_e": 0.16, "Hirshfeld_spin": 0.03}], "angles_degrees": {"C–Fe–C": [103], "C–Fe–Cp": [128], "C–Fe–Si": [79, 80], "Cp–Fe–Si": [111]}, "zero_point_energy_eV": 3.546, "atoms_Å": "Fe 0.000 0.000 0.000; C 1.269 -0.055 1.666; C -0.084 0.019 2.095; C -0.769 -1.129 1.589; C 0.167 -1.929 0.865; C 1.422 -1.250 0.895; H 2.053 0.677 1.865; H -0.534 0.820 2.682; H -1.823 -1.364 1.741; H -0.024 -2.911 0.434; H 2.343 -1.593 0.423; Si -0.611 -1.480 -1.774; H -0.923 -0.632 -2.948; H 0.538 -2.363 -2.073; H -1.808 -2.247 -1.365; C 1.126 0.596 -1.332; O 1.851 0.937 -2.128; C -1.631 0.709 -0.486; O -2.649 1.121 -0.748"}}, {"species": "FeCp(SiH3)(CO)2⁻", "spin": "doublet", "⟨S²⟩_in_ωB97M-V": 0.79, "spins_relaxed": ["doublet", "quartet"], "starts_relaxed": {"by the learned potential": 30, "by DFT": 3}, "in_ωB97X-D3(BJ)": {"parts": [{"part": "Fe", "count": 1, "Hirshfeld_charge_e": -0.07, "Hirshfeld_spin": 0.9}, {"part": "Cp", "count": 1, "distances_Å": {"Fe–C": [2.198, 2.225, 2.227, 2.305, 2.346]}, "Hirshfeld_charge_e": -0.29, "Hirshfeld_spin": 0.14}, {"part": "SiH3", "count": 1, "distances_Å": {"Fe–Si": 2.24}, "Hirshfeld_charge_e": -0.26, "Hirshfeld_spin": -0.04}, {"part": "CO", "count": 1, "distances_Å": {"Fe–C": 1.813}, "Hirshfeld_charge_e": -0.19, "Hirshfeld_spin": 0.05}, {"part": "CO", "count": 1, "distances_Å": {"Fe–C": 1.751}, "Hirshfeld_charge_e": -0.19, "Hirshfeld_spin": -0.04}], "angles_degrees": {"C–Fe–C": [98], "C–Fe–Cp": [125, 129], "C–Fe–Si": [84, 88], "Cp–Fe–Si": [120]}, "zero_point_energy_eV": 3.379, "atoms_Å": "Fe 0.000 0.000 0.000; C 1.927 -0.984 0.795; C 1.835 0.265 1.437; C 0.583 0.315 2.126; C -0.041 -0.962 2.006; C 0.747 -1.737 1.119; H 2.723 -1.311 0.126; H 2.534 1.096 1.328; H 0.214 1.153 2.718; H -1.005 -1.250 2.426; H 0.539 -2.760 0.802; Si -0.781 -1.446 -1.522; H -1.503 -0.910 -2.734; H 0.287 -2.318 -2.147; H -1.751 -2.486 -1.005; C 0.679 0.984 -1.364; O 0.888 1.589 -2.335; C -1.627 0.647 -0.027; O -2.695 1.114 -0.026"}}], "notes_on_the_results": {"doubts": ["The double hybrid lies 1.80 eV outside the other functionals' range for e⁻ + FeCp(SiH3)(CO)2 → Fe(SiH3)(CO)2⁻ (rearranged) + Cp (and over 0.6 eV for the adiabatic ionisation energy and 14 more thresholds). Either side may be wrong, as where one determinant describes a species badly.", "In the reference determinant of B2GP-PLYP-D3(BJ), FeCp(SiH3)(CO)2⁺ is a mixture of spins (⟨S²⟩ is 0.99, against 0.75 for a pure doublet), which makes B2GP-PLYP-D3(BJ) less sure.", "In the reference determinant of B2GP-PLYP-D3(BJ), FeCp(SiH3)(CO)2⁻ is a mixture of spins (⟨S²⟩ is 1.26, against 0.75 for a pure doublet), which makes B2GP-PLYP-D3(BJ) less sure.", "The methods disagree on the spin of Fe(SiH3)(CO)2: the quartet is lower in PBE0-D3(BJ), by up to 0.06 eV. The relaxed Fe(SiH3)(CO)2 is taken as the doublet in every method.", "In ωB97M-V, Fe(SiH3)(CO)2⁺ is a mixture of spins (⟨S²⟩ is 2.23, against 2.00 for a pure triplet), and no energy is corrected for that.", "In ωB97M-V, Fe(SiH3)(CO)2⁻ is a mixture of spins (⟨S²⟩ is 2.40, against 2.00 for a pure triplet), and no energy is corrected for that.", "In the reference determinant of B2GP-PLYP-D3(BJ), FeCp(CO)2 is a mixture of spins (⟨S²⟩ is 1.00, against 0.75 for a pure doublet), which makes B2GP-PLYP-D3(BJ) less sure.", "In the reference determinant of B2GP-PLYP-D3(BJ), FeCp(SiH3)(CO) is a mixture of spins (⟨S²⟩ is 2.20, against 2.00 for a pure triplet), which makes B2GP-PLYP-D3(BJ) less sure.", "The quartet of FeCp(SiH3)(CO)⁺ lies too close to its doublet to be sure of its spin.", "In the reference determinant of B2GP-PLYP-D3(BJ), FeCp(SiH3)(CO)⁺ is a mixture of spins (⟨S²⟩ is 1.11, against 0.75 for a pure doublet), which makes B2GP-PLYP-D3(BJ) less sure.", "In the reference determinant of B2GP-PLYP-D3(BJ), FeCp(SiH3)(CO)⁻ is a mixture of spins (⟨S²⟩ is 1.38, against 0.75 for a pure doublet), which makes B2GP-PLYP-D3(BJ) less sure."]}, "run_times": ["ωB97X-D3(BJ) relaxations of a neutral species, with its vibrations, and its single points in four functionals and with spin–orbit coupling, and its ions at that structure, its Hartree–Fock orbitals and its dipole in small fields, in PySCF (19 atoms): 1,347 s on 16 vCPUs (Intel Xeon).", "search over the ions' shapes, conformers and spins, with the learned potential OrbMol-v2, 6 runs (4 to 19 atoms): 14 to 206 s each on 4 vCPUs (AMD EPYC).", "ωB97X-D3(BJ) relaxations of a cation, with its vibrations, and its single points in four functionals and with spin–orbit coupling, in PySCF (19 atoms): 2,160 s on 16 vCPUs (AMD EPYC).", "ωB97X-D3(BJ) relaxations of an anion, with its vibrations, and its single points in four functionals and with spin–orbit coupling, in PySCF (19 atoms): 2,042 s on 16 vCPUs (Intel Xeon).", "ωB97X-D3(BJ) relaxations of a neutral species, with its vibrations, and its single points in four functionals and with spin–orbit coupling, and its ions at that structure, its Hartree–Fock orbitals and its dipole in small fields, in PySCF, 3 runs (9 to 17 atoms): 992 to 2,605 s each on 8 vCPUs (AMD EPYC).", "ωB97X-D3(BJ) relaxations of a cation, with its vibrations, and its single points in four functionals and with spin–orbit coupling, in PySCF, 3 runs (9 to 17 atoms): 1,194 to 4,004 s each on 8 vCPUs (AMD EPYC).", "ωB97X-D3(BJ) relaxations of an anion, with its vibrations, and its single points in four functionals and with spin–orbit coupling, in PySCF, 3 runs (9 to 17 atoms): 1,805 to 3,127 s each on 8 vCPUs (AMD EPYC).", "ωB97X-D3(BJ) relaxations of a cation, with its vibrations, and its single points in four functionals and with spin–orbit coupling, in PySCF, 4 runs (2 to 10 atoms): 26 to 551 s each on 4 vCPUs (AMD EPYC).", "ωB97X-D3(BJ) relaxations of a neutral species, with its vibrations, and its single points in four functionals and with spin–orbit coupling, and its ions at that structure, its Hartree–Fock orbitals and its dipole in small fields, in PySCF, 3 runs (2 to 10 atoms): 21 to 519 s each on 4 vCPUs (AMD EPYC, Intel Xeon).", "ωB97X-D3(BJ) relaxations of an anion, with its vibrations, and its single points in four functionals and with spin–orbit coupling, in PySCF, 2 runs (4 to 10 atoms): 55 to 441 s each on 4 vCPUs (AMD EPYC).", "ωB97X-D3(BJ) relaxations of an anion, in PySCF (2 atoms): 14 s on 4 vCPUs (AMD EPYC)."]}